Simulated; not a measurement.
{"formula": "BaCeV2O8", "space_group": "P-3m1", "property": "effective masses", "method": {"name": "r²SCAN without spin–orbit coupling or phonons, as the bare bands' conductivity masses, averaged over each edge's carriers at 300 K", "program": "The DFT code and BoltzTraP2 26.3.1"}, "notes": ["A carrier's mass is the harmonic mean over directions.", "The distance to the next band is the least at one k-point, among the states within 0.1 eV of the edge.", "Values are capped at 50 mₑ. A heavier mass is only rough, and the interpolation's noise can make it far too light.", "The remaining notes are on the crystal's structure and ground state.", "In our tests on thirteen oxides of pentavalent V, the gap in r²SCAN was from 13% narrower than the measured one to 30% wider, and more often wider."], "caution": "Some of these results are doubtful; see the notes after them.", "structure": {"cell": {"a": 5.722, "c": 7.555}, "sites": [["Ba", "1a", 0, 0, 0], ["Ce", "1b", 0, 0, 0.5], ["V", "2d", "1/3", "2/3", 0.2303], ["O", "2d", "1/3", "2/3", 0.0133], ["O", "6i", 0.1675, 0.8325, 0.3028]], "relaxed_in": "r²SCAN", "starting_structure": "a calculated one from the Alexandria database"}, "values": {"electron_mass_mₑ": "over 50", "electron_masses_by_direction_mₑ": {"in the ab plane": "over 50", "along c": "over 50"}, "electron_density_of_states_mass_mₑ": 46, "effective_density_of_conduction_states_at_300_K_per_cm3": 7.9e+21, "conduction_bottom_at": "A", "distance_to_the_next_conduction_band_eV": 0.11, "hole_mass_mₑ": 2.2, "hole_masses_by_direction_mₑ": {"in the ab plane": 1.5, "along c": "over 50"}, "hole_density_of_states_mass_mₑ": 3.7, "effective_density_of_valence_states_at_300_K_per_cm3": 1.8e+20, "valence_top_at": "Γ", "distance_to_the_next_valence_band_eV": 0.06}, "ground_state": {"method": "r²SCAN", "program": "dft", "energy_above_hull_meV_per_atom": 30, "magnetic_order": "none"}, "notes_on_the_results": {"notes": ["The conduction band comes within 0.02 eV of its bottom at Γ too.", "Electrons, whose edge lies at A: 2200 mₑ in the ab plane and 23000 along c, with a harmonic mean of 3100. Their band comes within 0.02 eV of that edge at Γ, where the gap counts as direct. Their density-of-states mass, with all bands and valleys, is 46.4 mₑ. At the edge's own wavevector, the next band lies 0.16 eV higher. Among the states within 0.1 eV of the edge, that vertical distance falls to about 0.11 eV.", "Holes, whose edge lies at Γ: 1.48 mₑ in the ab plane and over 200 along c, with a harmonic mean of 2.22. Their density-of-states mass, with all bands and valleys, is 3.75 mₑ. At the edge's own wavevector, the next band lies 0.15 eV lower. Among the states within 0.1 eV of the edge, that vertical distance falls to about 0.06 eV.", "HSE06 puts the valence top at A, so the holes' masses may differ from these.", "With spin–orbit coupling the conduction bottom is at L, so the electrons' masses may differ from these.", "The conduction band may be cerium's 4f, which r²SCAN misplaces."], "on_the_method": {"known_error": "We have no test on bands as narrow as its electrons', whose masses depend strongly on the functional, and whose real carriers often hop as small polarons."}}, "run_times": {"this_property": ["r²SCAN single point with band energies, 2 runs (12 atoms, 48 k-points): 9 s (bands at 1 k-point) and 14 s (bands at 38 k-points) on 4 vCPUs (Intel Xeon).", "r²SCAN single point with band energies, 4 runs (12 atoms, 48 k-points): from 5 s (bands at 212 k-points) to 25 s (bands at 320 k-points) on 16 vCPUs, summing to 50 s.", "BoltzTraP2, band interpolation and Boltzmann transport (12 atoms, 13 bands, 483 irreducible k-points): 8 s on 4 vCPUs (AMD EPYC).", "Together these used 15 vCPU-minutes."]}}